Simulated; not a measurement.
{"formula": "TiTaSi2As2", "space_group": "P4mm", "property": "plasma frequency and Fermi velocity", "method": {"name": "r²SCAN", "program": "The DFT code and BoltzTraP2 26.3.1", "known_error": "In our tests on 28 metals, its plasma frequencies missed the measured ones by 13% in the median and were mostly too high, most of all in the magnets Fe and FeSn, at 1.7 and 2.6 times the measured."}, "notes": ["BoltzTraP2 interpolated the bands from 495 irreducible k-points. The sums over the Fermi surface are at 300 K, without spin–orbit coupling. The plasma frequency is Drude's, unscreened. All electrons are taken to have one mean free path λ, which isn't calculated. Correlations that make electrons heavier are left out."], "structure": {"cell": {"a": 3.48, "c": 7.857}, "sites": [["Ti", "1a", 0, 0, 0], ["Ta", "1b", 0.5, 0.5, 0.4848], ["Si", "2c", 0.5, 0, 0.7439], ["As", "1a", 0, 0, 0.3481], ["As", "1b", 0.5, 0.5, 0.1238]], "relaxed_in": "r²SCAN", "starting_structure": "a calculated one from the Open Quantum Materials Database"}, "values": {"plasma_frequency_eV": 3.62, "rms_fermi_velocity_1e5_m_per_s": 5.23, "resistivity_times_mean_free_path_1e-16_ohm_m2": 20.8, "lowest_plasma_frequency_eV": 2.07, "highest_plasma_frequency_eV": 4.18, "resistivity_times_mean_free_path_along_best_axis_1e-16_ohm_m2": 15.8, "resistivity_times_mean_free_path_along_worst_axis_1e-16_ohm_m2": 58.3}, "ground_state": {"method": "r²SCAN", "program": "dft", "energy_above_hull_meV_per_atom": 11, "magnetic_order": "none"}, "notes_on_the_results": {"notes": ["The plasma frequency is 4.18 eV in the ab plane and 2.07 along c, with a root mean square of 3.62. On their own k-mesh, these sums have 0.29 states per eV and atom at the Fermi level.", "The resistivity times λ is 15.8 × 10⁻¹⁶ Ω m² in the ab plane and 58.3 along c, with a harmonic mean of 20.8."]}, "run_times": {"this_property": ["r²SCAN single point with band energies, 4 runs (6 atoms, 486 k-points): from 19 s (bands at 90 k-points) to 30 s (bands at 320 k-points) on 4 vCPUs (AMD EPYC), summing to 1.7 min.", "r²SCAN single point with band energies (6 atoms, 486 k-points, bands at 495 k-points): 9 s on 16 vCPUs (AMD EPYC).", "BoltzTraP2, band interpolation and Boltzmann transport, 3 runs (6 atoms, 4 bands): from 6 s (90 irreducible k-points) to 7 s (216 irreducible k-points) on 4 vCPUs (AMD EPYC), summing to 19 s.", "Together these used 10 vCPU-minutes."]}}